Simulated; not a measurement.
{"material": "amorphous Si₇₄B₂₁Zr₅ oxide", "nominal_atomic_percent": {"B": 7.25, "O": 65.46, "Si": 25.56, "Zr": 1.73}, "how_its_cells_were_made": "The learned potential PET-MAD-S 1.6 cooled 6 melts of about 101 atoms (starting temperature 4400 to 4500 K) at 120 K/ps, with its pressure corrected to DFT's, to 45% of their starting temperature, and then to 300 K in a few ps. VASP, in r²SCAN+rVV10 without spin, then relaxed each glass's atoms and volume at 0 K. Springs kept the hot anions from pairing. So fast a quench leaves more disorder than a real glass has, and the composition may really crystallise or unmix.", "cell": "Number 1 of 6. One cell's values scatter about the glass's.", "atoms_in_the_cell": {"B": 8, "O": 68, "Si": 26, "Zr": 2}, "structure": {"method": "A learned potential's quench, last relaxed in r²SCAN+rVV10 by our DFT code.", "cubic_cell_side_angstrom": 11.255, "positions_angstrom": {"B": [[7.79, 0.23, 7.86], [4.43, 10.76, 4.76], [3.95, 5.43, 10.01], [8.3, 9.71, 3.56], [6.67, 6.19, 3.91], [6.29, 4.99, 1.78], [9.96, 1.7, 0.71], [8.17, 9.79, 5.9]], "O": [[7.9, 10.88, 6.65], [5.71, 2.02, 10.1], [4.37, 4.83, 6.55], [3.24, 6.23, 10.91], [3.47, 8.84, 9.41], [6.94, 3.84, 1.45], [2.17, 1.99, 6.46], [6.03, 5.3, 3.1], [1.13, 6.37, 1.4], [6.52, 6.28, 7.2], [2.2, 1.97, 10.82], [11.2, 3.54, 6.68], [9.04, 9.58, 11.03], [10.09, 5.18, 5.1], [3.54, 9.58, 0.7], [1.14, 5.83, 6.28], [1.46, 11.18, 1.0], [5.94, 5.89, 0.81], [2.6, 4.12, 4.22], [4.59, 9.41, 4.6], [3.11, 4.62, 1.7], [4.71, 0.42, 3.84], [5.2, 8.07, 2.23], [4.56, 2.87, 2.99], [1.35, 4.43, 10.99], [4.72, 5.94, 9.03], [9.78, 0.86, 10.91], [0.24, 1.48, 8.21], [8.33, 7.65, 8.43], [10.39, 8.17, 6.79], [5.93, 7.17, 4.53], [1.73, 9.12, 2.53], [6.94, 9.5, 3.52], [1.27, 8.75, 11.07], [7.06, 1.38, 7.93], [10.13, 5.76, 7.69], [10.19, 7.69, 1.13], [0.08, 7.4, 3.52], [8.02, 6.21, 4.02], [0.32, 10.39, 9.41], [1.34, 8.87, 5.23], [7.61, 7.81, 1.21], [5.8, 8.78, 7.85], [2.2, 2.19, 2.26], [6.88, 1.67, 2.99], [9.04, 9.68, 2.41], [2.73, 7.07, 3.93], [11.21, 2.09, 1.05], [8.54, 3.63, 3.6], [3.76, 4.06, 10.08], [4.99, 10.79, 10.2], [5.05, 0.95, 1.23], [8.89, 9.99, 4.74], [3.56, 7.4, 6.58], [8.46, 10.97, 8.92], [5.57, 8.28, 10.9], [1.44, 8.64, 7.96], [1.8, 3.48, 8.58], [10.79, 7.74, 9.38], [10.05, 5.42, 2.46], [3.9, 11.07, 6.03], [7.26, 0.23, 0.03], [0.23, 10.58, 6.77], [4.49, 1.75, 7.77], [7.69, 8.54, 6.13], [2.46, 11.25, 8.05], [8.91, 2.17, 1.41], [6.13, 3.83, 8.19]], "Si": [[5.85, 2.28, 8.51], [2.27, 3.42, 10.11], [0.51, 8.99, 6.6], [2.21, 5.45, 0.67], [1.53, 8.11, 3.78], [1.96, 9.64, 1.01], [0.79, 11.24, 8.14], [5.41, 5.21, 7.71], [5.74, 0.71, 11.03], [4.39, 9.34, 10.61], [3.06, 3.46, 2.85], [0.73, 8.81, 9.54], [10.98, 6.7, 2.11], [7.03, 7.81, 7.44], [8.62, 11.06, 10.53], [3.3, 0.99, 7.04], [7.84, 2.83, 2.38], [6.05, 7.51, 0.96], [10.96, 5.13, 6.44], [5.3, 1.47, 2.74], [1.47, 1.53, 0.97], [9.19, 5.09, 3.8], [1.02, 2.66, 7.44], [8.95, 8.7, 1.12], [9.87, 7.31, 8.1], [5.66, 8.54, 3.71]], "Zr": [[2.94, 5.73, 5.45], [3.84, 8.98, 7.46]]}}, "density": {"method": "The volume that VASP's r²SCAN+rVV10 gave after the learned potential's quench.", "known_error": "It was 4% from the measured density (root mean square) in 45 oxide glasses and dense films.", "g_per_cm3": 2.43}, "thermal_conductivity": {"method": "Calculated by the harmonic theory of Allen and Feldman, in r²SCAN+rVV10 without spin, by our plane-wave PAW DFT code. That relaxed the cell's atoms again at its volume, to 0.003 eV/Å, and found its force constants by perturbation theory, at 500 eV and Γ. They were interpolated to 4×4×4 wavevectors, with the long-ranged forces of the Born charges. A mode's diffusivity sums its couplings to the others by the heat flux, and we gave that sum's delta function a Gaussian's standard deviation of 1.5 meV, which is four spacings of the lower half of the modes. The modes have Bose–Einstein statistics, and the structure is frozen at every temperature. Anharmonicity, the long free paths of sound waves, any electrons' heat and a film's interfaces are left out.", "known_error": "It usually reads low, and it failed its check on films. For about 55 bulk oxide glasses at room temperature, it gave a median 0.8 of the measured value, and 0.65 to 1.1 for eight in ten. About a quarter of those were measured as diffusivities, which we multiplied by our own heat capacities. For 19 oxide and nitride films the median was 0.8 too, but that range was 0.5 to 1.6, and it predicted the changes between one laboratory's films no better than assuming none. In–Zn and In–Ga–Zn oxides read 0.45 to 0.75, and no oxide of Hf or Zr could be checked. Other temperatures are nearly unchecked, and the cold values can be much lower still, as Si₃N₄'s was at 100 K.", "at_300_k_w_per_m_k": 0.764, "along_x_y_and_z_at_300_k_w_per_m_k": [0.721, 0.791, 0.778], "by_temperature_w_per_m_k": {"100 K": 0.383, "150 K": 0.526, "200 K": 0.628, "250 K": 0.705, "300 K": 0.764, "400 K": 0.847, "500 K": 0.901, "600 K": 0.938}}, "dielectric_response": {"method": "Perturbation theory in r²SCAN+rVV10 by our DFT code, on a shifted 2×2×2 mesh, with the ions' part from the harmonic modes at Γ. One soft mode can dominate that part in a cell.", "known_error": "These weren't themselves checked against measurements. In 356 oxide cells both constants were a median 2% above those of a method in VASP, whose static constant erred by about 25% against measured oxides. That one was 1.6 to 1.8 times too high for five of nine films with much La or Zr, and only 0.4 to 0.6 of the four highest measured constants, those of Nb₂O₅, SrTa₂O₆, LaLuO₃ and a bismuth borate.", "electronic_dielectric_constant": 2.32, "static_dielectric_constant": 4.42, "mean_born_charges_e": {"B": 2.27, "O": -1.65, "Si": 3.28, "Zr": 4.36}}, "run_times": ["r²SCAN+rVV10 relaxation, perturbation theory with a field and Allen–Feldman sums in our DFT code (104 atoms): 520 s on 16 vCPUs (AMD EPYC)."]}